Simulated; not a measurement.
{"material": "amorphous SiO₂/largely crystalline HfO₂ with an oxide layer of 50% In and 50% Li", "family": "dipole layers between amorphous silica and largely crystalline hafnia", "design": {"dopant": "Li", "codopant": "In", "share": 50}, "added_cations_1e14_per_cm2": {"In": 3.63, "Li": 3.63}, "method": "Learned potentials made this structure. NEP89 quenched the two films, and PET-MAD relaxed them, and then, with every mass set to 25 u, melted the middle of the stack at 5000 K, held it at 3200 K for 4.5 ps, cooled it to 1400 K in 9 ps and then to 100 K, and relaxed it. r²SCAN at 500 eV (PAW, Γ point, dipole correction) then relaxed it for up to 12 steps, towards 0.12 eV/Å. Atoms tagged 0 stayed where the potentials put them, and those tagged 2 moved as one body. The undoped stacks' and crystalline oxides' values were calculated beforehand in the DFT code, with the same PAW files. A threshold shift is the vacuum step of a blank, which is the same stack with a layer of HfO₂, less this stack's.", "check_against_measurements": "This method missed its check: for six elements, differences between mean shifts were 0.32 V off, where 0.25 was allowed and predicting no change gives 0.44. That supports a large change's direction, and not its size. The other quantities are unchecked. No measured shift was compared for In. No measured shift was compared for Li.", "limits": "There is no silicon channel, gate metal or fixed charge, and the layer was put at the interface by hand. The potentials have no explicit long-range electrostatics. PET-MAD's energies favour large dipoles more than r²SCAN's do, so it probably exaggerates differences between layers. The slab's free faces can set its gap. The melt's height is fixed by an assumed volume for each oxide, which the added thickness mostly repeats.", "note": "This is one small glass. Its step scatters from glass to glass by 0.6 to 1.2 V, depending on the layer, so only the mean of many is a prediction. A state's shares are as the DFT code divides it among the atoms, and another division would give other shares.", "zero_of_the_shifts": "The blank only adds HfO₂ to HfO₂, which should shift nothing, yet its vacuum step lies 0.26 ± 0.05 V from that of the stack with no layer, for an unknown cause. So the zero of these shifts is unsure by about that much, and those from the blank were mostly more negative than the measured ones.", "threshold_shift_of_all_cells_V": {"mean": -0.662, "standard_error": 0.074, "cells": 127, "mean_from_the_stack_with_no_layer": -0.394}, "r2SCAN": {"vacuum_step_hafnia_less_silica_eV": -0.283, "slab_gap_eV": 3.237, "highest_filled_state_shares": {"O": 0.95, "Si": 0.0, "Hf": 0.05, "In": 0.0, "Li": 0.0}, "lowest_empty_state_shares": {"O": 0.56, "Si": 0.07, "Hf": 0.05, "In": 0.3, "Li": 0.01}, "threshold_shift_V": -0.983, "largest_force_left_eV_per_angstrom": 0.07, "dopants": {"In": {"effective_coordination_number": 4.76, "oxygen_bond_angstrom": 2.129, "share_of_its_oxygens_on_Si": 0.78, "share_of_its_oxygens_on_Hf": 0.56}, "Li": {"effective_coordination_number": 3.21, "oxygen_bond_angstrom": 1.939, "share_of_its_oxygens_on_Si": 0.5, "share_of_its_oxygens_on_Hf": 0.83}}, "Si_O_Si_bridges": 36, "oxygens_on_one_Si": 24, "O_O_bonds": 0}, "structure_from_the_learned_potentials": {"cell_angstrom": [10.5, 10.5, 28.0], "elements": "O O Si O O O O O O Si Si O Si Si Si O O O Si O O O Si O O O Si Si O O Si O O O Si O Si O O Si O O O O O Si O Si O Si Si O O Si Si Si O O O O O Si O O O O Si Si O O O O Hf O O Hf Hf O O Hf O O O Hf O O O O O O O O O Hf O O O Hf Hf O O Hf O Hf O O Hf O Hf O Hf O O O Hf O Hf Hf O O O O O Hf Hf O Hf Hf Hf Hf O O O O O O Hf O O O O Hf O O In O In O O Li O O O O O Li In In Li Li", "tags": "0111101110000010111110111110000101101110001000100110001101101110110101012112212111112221121122221122211112222121211112222211211211111122112222221111111111111111", "positions_angstrom": [[4.499, 5.243, 7.95], [2.027, 2.587, 9.663], [8.199, 10.257, 15.712], [9.664, 1.45, 12.1], [0.665, 8.868, 10.276], [5.368, 9.921, 7.78], [8.894, 5.272, 16.494], [8.874, 0.478, 9.889], [8.985, 7.013, 10.55], [0.792, 3.009, 8.601], [7.914, 2.068, 6.326], [8.447, 5.785, 8.46], [2.76, 0.124, 5.586], [0.438, 2.083, 5.816], [7.795, 6.982, 9.421], [2.792, 8.955, 5.172], [1.027, 6.396, 10.965], [7.656, 8.637, 9.127], [10.427, 7.591, 11.05], [6.256, 6.516, 9.67], [1.617, 8.435, 15.35], [0.823, 3.657, 5.431], [2.19, 9.383, 10.675], [3.324, 1.824, 14.411], [6.286, 0.61, 9.793], [7.848, 2.884, 10.807], [2.321, 1.998, 11.153], [3.788, 9.513, 7.973], [1.086, 4.467, 7.882], [6.609, 2.054, 5.321], [2.963, 7.455, 6.003], [3.68, 6.154, 10.305], [4.731, 3.863, 5.696], [4.947, 9.286, 13.889], [4.962, 5.476, 9.522], [4.02, 1.155, 5.167], [2.599, 6.567, 11.424], [10.08, 8.095, 12.562], [2.735, 8.206, 11.691], [8.201, 5.135, 7.002], [9.337, 1.757, 5.573], [6.716, 5.608, 6.434], [8.298, 1.305, 15.254], [8.079, 3.522, 7.03], [2.84, 0.066, 7.205], [6.01, 0.874, 8.196], [5.288, 4.075, 10.152], [5.057, 2.26, 5.854], [9.622, 5.495, 6.232], [9.096, 1.956, 10.59], [6.331, 8.495, 14.147], [3.342, 8.028, 7.48], [1.396, 0.926, 5.126], [5.08, 5.308, 6.421], [0.558, 9.693, 15.547], [9.483, 4.623, 15.157], [7.493, 1.018, 7.517], [1.555, 2.818, 12.394], [2.693, 5.64, 12.77], [1.676, 6.366, 6.02], [6.785, 7.089, 13.468], [3.849, 1.463, 15.894], [10.056, 2.844, 9.621], [4.261, 6.503, 5.623], [3.317, 9.563, 9.528], [0.012, 3.362, 15.501], [0.707, 5.04, 6.37], [7.596, 9.978, 10.085], [0.707, 1.94, 7.398], [3.831, 2.318, 11.712], [5.08, 1.998, 7.466], [7.501, 9.587, 11.628], [9.15, 4.766, 21.335], [0.898, 0.159, 16.768], [9.499, 9.262, 15.852], [3.898, 2.18, 22.441], [7.398, 2.181, 22.443], [2.116, 10.411, 19.25], [5.647, 6.129, 22.816], [5.154, 3.44, 17.638], [3.218, 2.386, 17.092], [4.093, 7.825, 17.603], [9.5, 7.907, 18.689], [6.811, 2.734, 14.664], [0.394, 8.903, 21.059], [9.151, 3.324, 22.865], [3.898, 8.902, 21.056], [5.225, 4.087, 13.795], [3.698, 4.853, 17.262], [3.902, 6.181, 20.857], [7.597, 9.549, 14.318], [9.009, 0.042, 19.15], [7.392, 8.901, 21.058], [9.143, 10.015, 21.342], [7.396, 6.182, 20.857], [9.144, 0.881, 22.815], [6.334, 4.49, 16.242], [1.674, 6.268, 14.903], [5.646, 10.019, 21.346], [7.402, 3.652, 21.049], [2.147, 3.322, 22.859], [0.439, 0.736, 18.654], [5.426, 1.966, 15.995], [7.683, 5.068, 18.056], [10.275, 5.768, 14.276], [0.398, 6.183, 20.856], [5.651, 4.769, 21.334], [5.647, 0.884, 22.822], [0.395, 7.426, 22.446], [2.016, 4.858, 19.113], [3.896, 7.427, 22.445], [2.319, 4.317, 15.038], [9.142, 8.57, 22.87], [3.715, 10.434, 16.288], [1.767, 3.902, 17.194], [0.336, 0.062, 14.132], [0.347, 6.488, 18.78], [0.396, 2.179, 22.439], [2.146, 6.127, 22.812], [3.9, 3.651, 21.047], [2.146, 0.88, 22.812], [0.394, 0.932, 20.856], [7.395, 10.127, 17.111], [7.068, 1.127, 18.779], [7.393, 7.426, 22.446], [5.562, 4.855, 19.09], [4.008, 8.54, 15.776], [2.146, 10.014, 21.34], [3.292, 3.684, 13.413], [3.679, 6.225, 18.734], [6.939, 6.929, 18.048], [9.31, 5.042, 19.2], [2.057, 7.427, 19.068], [5.984, 7.941, 15.676], [3.904, 0.932, 20.858], [2.146, 8.57, 22.868], [7.628, 8.593, 18.63], [5.243, 1.852, 18.819], [7.394, 0.932, 20.859], [0.398, 3.652, 21.045], [5.643, 8.573, 22.874], [2.15, 4.766, 21.334], [9.147, 6.129, 22.814], [5.649, 3.326, 22.86], [9.198, 9.961, 12.737], [8.336, 3.977, 14.193], [0.16, 2.134, 13.851], [7.367, 2.988, 18.018], [2.037, 0.388, 11.307], [2.936, 8.96, 18.578], [1.083, 5.865, 16.811], [3.662, 6.724, 14.947], [6.261, 1.697, 13.128], [0.67, 2.596, 18.208], [6.074, 9.854, 19.25], [4.667, 0.561, 13.261], [5.937, 2.566, 11.278], [5.634, 5.882, 14.876], [3.577, 1.13, 19.07], [8.777, 6.727, 13.229]]}, "structure_after_r2SCAN": {"cell_angstrom": [10.5, 10.5, 28.0], "elements": "O O Si O O O O O O Si Si O Si Si Si O O O Si O O O Si O O O Si Si O O Si O O O Si O Si O O Si O O O O O Si O Si O Si Si O O Si Si Si O O O O O Si O O O O Si Si O O O O Hf O O Hf Hf O O Hf O O O Hf O O O O O O O O O Hf O O O Hf Hf O O Hf O Hf O O Hf O Hf O Hf O O O Hf O Hf Hf O O O O O Hf Hf O Hf Hf Hf Hf O O O O O O Hf O O O O Hf O O In O In O O Li O O O O O Li In In Li Li", "tags": "0111101110000010111110111110000101101110001000100110001101101110110101012112212111112221121122221122211112222121211112222211211211111122112222221111111111111111", "positions_angstrom": [[4.499, 5.243, 7.95], [2.017, 2.603, 9.641], [8.478, 10.402, 15.448], [9.541, 1.663, 11.968], [0.668, 8.877, 10.033], [5.368, 9.921, 7.78], [9.024, 5.581, 16.146], [8.864, 0.498, 9.83], [8.978, 7.044, 10.512], [0.792, 3.009, 8.601], [7.914, 2.068, 6.326], [8.447, 5.785, 8.46], [2.76, 0.124, 5.586], [0.438, 2.083, 5.816], [7.79, 7.005, 9.387], [2.792, 8.955, 5.172], [1.015, 6.427, 10.798], [7.654, 8.645, 9.066], [10.447, 7.644, 10.884], [6.261, 6.523, 9.625], [1.869, 8.652, 15.052], [0.823, 3.657, 5.431], [2.128, 9.434, 10.582], [3.621, 1.986, 14.276], [6.28, 0.572, 9.773], [7.693, 2.935, 10.403], [2.31, 1.985, 11.121], [3.788, 9.513, 7.973], [1.086, 4.467, 7.882], [6.609, 2.054, 5.321], [2.963, 7.455, 6.003], [3.63, 6.489, 10.083], [4.731, 3.863, 5.696], [5.162, 9.479, 13.576], [4.883, 5.619, 9.508], [4.02, 1.155, 5.167], [2.566, 6.673, 11.268], [10.186, 8.228, 12.377], [2.608, 8.287, 11.656], [8.201, 5.135, 7.002], [9.337, 1.757, 5.573], [6.716, 5.608, 6.434], [8.64, 1.457, 14.959], [8.079, 3.522, 7.03], [2.84, 0.066, 7.205], [6.01, 0.874, 8.196], [4.953, 4.326, 10.412], [5.057, 2.26, 5.854], [9.622, 5.495, 6.232], [8.993, 2.035, 10.441], [6.552, 8.671, 13.803], [3.342, 8.028, 7.48], [1.396, 0.926, 5.126], [5.08, 5.308, 6.421], [0.799, 9.899, 15.247], [9.74, 4.836, 14.936], [7.493, 1.018, 7.517], [1.617, 2.85, 12.359], [2.76, 5.71, 12.555], [1.676, 6.366, 6.02], [6.963, 7.246, 13.119], [4.157, 1.624, 15.748], [10.014, 2.91, 9.545], [4.261, 6.503, 5.623], [3.335, 9.61, 9.522], [0.273, 3.631, 15.394], [0.707, 5.04, 6.37], [7.584, 9.988, 10.034], [0.707, 1.94, 7.398], [3.867, 2.149, 11.598], [5.08, 1.998, 7.466], [7.576, 9.573, 11.568], [9.475, 5.088, 21.044], [1.126, 0.392, 16.454], [9.766, 9.4, 15.574], [4.224, 2.501, 22.15], [7.724, 2.502, 22.152], [2.453, 10.689, 18.95], [5.972, 6.45, 22.525], [5.464, 3.714, 17.373], [3.554, 2.621, 16.896], [4.398, 8.04, 17.255], [9.822, 8.215, 18.43], [7.014, 2.917, 14.46], [0.72, 9.224, 20.768], [9.476, 3.646, 22.574], [4.223, 9.224, 20.765], [5.388, 4.177, 13.433], [4.001, 5.112, 16.99], [4.227, 6.502, 20.566], [7.815, 9.708, 14.099], [9.32, 0.337, 18.868], [7.718, 9.222, 20.767], [9.468, 10.336, 21.051], [7.721, 6.504, 20.566], [9.469, 1.202, 22.524], [6.525, 4.637, 15.804], [1.882, 6.473, 14.639], [5.971, 10.34, 21.054], [7.728, 3.973, 20.758], [2.472, 3.643, 22.568], [0.764, 0.974, 18.372], [5.756, 2.069, 15.83], [7.991, 5.362, 17.819], [10.505, 5.936, 13.995], [0.724, 6.504, 20.565], [5.976, 5.09, 21.043], [5.972, 1.205, 22.531], [0.72, 7.747, 22.154], [2.332, 5.171, 18.837], [4.222, 7.748, 22.154], [2.588, 4.518, 14.85], [9.467, 8.892, 22.579], [3.987, 10.598, 16.142], [2.061, 4.153, 16.96], [0.525, 0.256, 13.843], [0.684, 6.814, 18.504], [0.722, 2.5, 22.148], [2.471, 6.448, 22.521], [4.226, 3.972, 20.756], [2.472, 1.201, 22.521], [0.719, 1.253, 20.565], [7.698, 10.353, 16.851], [7.392, 1.415, 18.492], [7.718, 7.748, 22.155], [5.904, 5.167, 18.78], [4.244, 8.745, 15.438], [2.471, 10.335, 21.049], [3.388, 3.755, 13.228], [4.0, 6.505, 18.443], [7.255, 7.231, 17.757], [9.631, 5.347, 18.89], [2.39, 7.743, 18.74], [6.191, 8.088, 15.319], [4.229, 1.253, 20.567], [2.471, 8.891, 22.577], [7.942, 8.864, 18.407], [5.598, 2.202, 18.629], [7.719, 1.254, 20.568], [0.724, 3.973, 20.754], [5.969, 8.894, 22.583], [2.475, 5.087, 21.043], [9.472, 6.45, 22.523], [5.974, 3.648, 22.569], [9.366, 10.112, 12.504], [8.702, 4.0, 13.951], [-0.011, 2.317, 13.781], [7.67, 3.285, 17.665], [1.872, 0.412, 11.204], [3.322, 9.275, 18.228], [1.309, 6.1, 16.545], [3.854, 6.93, 14.598], [6.455, 1.81, 12.98], [1.023, 2.83, 17.984], [6.374, 10.178, 18.965], [4.788, 0.75, 13.017], [5.904, 2.798, 11.268], [5.776, 6.045, 14.493], [3.927, 1.417, 18.781], [8.892, 6.859, 12.965]]}, "run_times": ["melt and quench of 2 cells with the learned potential PET-MAD, 64 runs (160 atoms): 4,083 to 8,524 s each on 4 vCPUs (AMD EPYC).", "r²SCAN relaxation, 127 runs (160 atoms): 105 to 904 s each on 16 vCPUs (AMD EPYC, Intel Xeon).", "HSE06 single point, 4 runs (160 atoms): 442 to 1,433 s each on 16 vCPUs (AMD EPYC, Intel Xeon)."]}